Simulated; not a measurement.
{"formula": "Hf2Fe2Co5", "space_group": "Fmmm", "property": "relaxed structure and formation energy", "method": {"name": "r²SCAN", "program": "dft", "known_error": "On magnetic metals in our tests, it missed measured formation enthalpies by 0.08 eV per atom and volumes by 2% on average. Its competing phases and elements may have used any of our builds. Put on one zero, their energies agreed within 0.13 meV per atom in nine of ten, but about one magnetic run in fifty ended in another state."}, "notes": ["A learned potential took the relaxation's first steps, and DFT finished it. No distortion of lower symmetry was looked for, except any that an order of spins or orbitals brings, so the crystal may be unstable against one.", "The values with spin–orbit coupling rest on a further run, with no atom moved and the spins started along c. All the others leave it out.", "The hull is built from a list of measured and predicted phases of these elements, in the same method. Most of those were relaxed by a learned potential and then loosely by DFT, which in a few left the potential's cell as it was.", "In our tests the cohesive energies of 22 transition metals missed by 0.4 eV per atom on average, and a compound carries its elements' errors in proportion.", "The states at the Fermi level are averaged over about 0.1 eV.", "A label such as Co1 counts that element's sites, in the structure's order.", "The formation energy is relative to hcp Hf, ferromagnetic bcc Fe and ferromagnetic fcc Co (lower in r²SCAN than its usual form).", "Our list of phases has no other structure of this formula, so none was compared.", "r²SCAN puts the magnetic metals Cr, Fe and Co too low in energy beside many of their compounds, so one that has been made can seem unstable, most of all where that element is among its competing phases. In our tests, the formation energies of CoSb, Co₂P, Zr₂Co, HfCo₂, FeGe, FeSi and Cr₃Si lay about 0.1 to 0.2 eV per atom above measured ones, but those of Pt's alloys with Cr or Fe (CrPt₃, FePt, FePt₃ and Fe₃Pt) lay about as far below.", "r²SCAN can give a metal moments that are too large, or that the real one lacks, and can choose the wrong order."], "values": {"formation_energy_eV_per_atom": -0.195, "energy_above_hull_meV_per_atom": 93, "cohesive_energy_eV_per_atom": 5.27, "band_gap_eV": 0.0, "states_at_fermi_level_per_eV_per_atom": 0.67, "unenhanced_sommerfeld_coefficient_mJ_per_K2_per_mol_of_atoms": 1.57, "density_g_per_cm3": 10.75, "volume_Å3_per_atom": 13.11, "magnetic_order": "ferromagnetic", "kind_of_order_is_decided_in_this_method": true, "net_moment_μB_per_formula_unit": 11.41, "formation_energy_with_spin_orbit_eV_per_atom": -0.199, "band_gap_with_spin_orbit_eV": 0.0, "states_at_fermi_level_with_spin_orbit_per_eV_per_atom": 0.65, "dimensions_of_bonding": 3, "is_polar": false, "nearest_neighbours_Å": {"Fe–Fe": 2.31, "Co–Co": 2.32, "Fe–Co": 2.42, "Hf–Co": 2.69}, "neighbours": {"Hf": "10 Co at 2.69 to 2.85 Å, 4 Fe at 2.93 Å and 1 Hf at 3.31 Å", "Fe": "2 Fe at 2.31 Å, 6 Co (2 at 2.42 and 4 at 2.48 Å) and 4 Hf at 2.93 Å [icosahedron]", "Co1": "4 Fe at 2.42 Å, 4 Co at 2.53 Å and 4 Hf at 2.84 Å [icosahedron]", "Co2": "7 Co at 2.32 to 2.96 Å, 2 Fe at 2.48 Å and 4 Hf (1 at 2.69, 2 at 2.75 and 1 at 2.85 Å)"}, "lowest_mixture_of_other_formulas": [{"formula": "FeCo", "space_group": "Pm-3m", "share_of_atoms": 0.444, "formation_energy_eV_per_atom": -0.219, "structure_is_from": "the Materials Project"}, {"formula": "HfCo", "space_group": "Pm-3m", "share_of_atoms": 0.366, "formation_energy_eV_per_atom": -0.412, "structure_is_from": "the Materials Project"}, {"formula": "Hf6Co23", "space_group": "Fm-3m", "share_of_atoms": 0.19, "formation_energy_eV_per_atom": -0.211, "structure_is_from": "the Materials Project"}], "energy_above_that_mixture_meV_per_atom": 93}, "structure": {"cell": {"a": 4.612, "b": 8.494, "c": 12.046}, "sites": [["Hf", "8i", 0, 0, 0.3627], ["Fe", "8e", 0.25, 0.25, 0], ["Co", "4a", 0, 0, 0], ["Co", "16m", 0, 0.168, 0.173]], "relaxed_in": "r²SCAN", "before_relaxation": {"source": "a calculated one, made by putting other elements into a structure from the Materials Project or the Crystallography Open Database and relaxing it with the learned potential PET-OMat", "space_group": "C2/m", "cell": {"a": 4.637, "b": 8.349, "c": 6.26, "beta": 106.97}, "sites": [["Hf", "4i", 0.3913, 0, 0.7295], ["Fe", "4e", 0.25, 0.25, 0], ["Co", "2a", 0, 0, 0], ["Co", "8j", 0.134, 0.1672, 0.3464]]}}, "notes_on_the_results": {"notes": ["The crystal's relaxation began in space group C2/m with 9 atoms in the primitive cell, and ended within 0.03 Å of the higher symmetry of space group Fmmm."]}, "run_times": {"relaxation_and_ground_state": ["The learned potential PET-OMat, first guess at the structure, which DFT may not use (9 atoms): 8 s on 4 vCPUs (Intel Xeon).", "r²SCAN single point, 2 runs (9 atoms, spin-polarised): 31 s (80 k-points) and 60 s (324 k-points, light settings) on 4 vCPUs.", "r²SCAN relaxation (9 atoms, 384 k-points, spin-polarised, 8 steps): 5 s on one H100 GPU.", "r²SCAN relaxation (9 atoms, 324 k-points, spin-polarised, 6 steps): 19 s on 16 vCPUs (AMD EPYC).", "r²SCAN single point, 6 runs (9 atoms, light settings): from 11 s (324 k-points) to 29 s (324 k-points, spin-polarised) on 4 vCPUs (AMD EPYC), summing to 2.1 min.", "r²SCAN single point, 11 runs (spin-polarised): from 11 s to 70 s (both of those: 18 atoms, 180 k-points, light settings) on 16 vCPUs (AMD EPYC), summing to 5.3 min.", "r²SCAN single point (9 atoms, 768 k-points, spin-polarised): 30 s on 4 vCPUs (AMD EPYC 9R45).", "r²SCAN relaxation, 3 runs (18 atoms, 192 k-points, spin-polarised): from 41 s (4 steps) to 54 s (6 steps) on 16 vCPUs (AMD EPYC), summing to 2.3 min.", "r²SCAN single point with band energies (9 atoms, 768 k-points, bands at 344 k-points, spin-polarised): 75 s on 4 vCPUs (Intel Xeon 6975P-C).", "r²SCAN single point with density of states (9 atoms, 192 k-points, 1,536-point k-mesh for the density of states, spin-polarised): 33 s on 4 vCPUs (AMD EPYC 9R45).", "r²SCAN+SOC single point with density of states (9 atoms, 192 k-points, 1,536-point k-mesh for the density of states): 16 min on 4 vCPUs (AMD EPYC 9R45).", "Together these used 3.6 vCPU-hours and 5 s of an H100."]}}